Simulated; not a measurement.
{"formula": "MgGeI4", "space_group": "C2/m", "property": "one free layer's structure and bands, and the energy to peel it off the crystal", "method": {"name": "r²SCAN+rVV10, with HSE06 for the gap that is marked so", "program": "dft", "known_error": "In our tests its exfoliation energies lay within the wide scatter of measurements for three crystals and 35% under the one measurement for a fourth, the gaps of 11 monolayers were on average a fifth narrower than tunnelling spectra give on a substrate (which itself narrows them), and the ionisation energies of three dichalcogenides were within 0.15 eV of the usual values on a substrate, so that with the narrow gaps their affinities came out 0.4 to 0.6 eV too large, while wide-gap BN's ionisation energy was 1.5 eV too small. Those tests were all without HSE06."}, "notes": ["Here k is in the reciprocal vectors of the layer's cell.", "The layer's other figures leave out spin–orbit coupling.", "The shortest contact between the crystal's layers is I–I.", "The layer was relaxed with about 14 Å of vacuum between its images, keeping its symmetry, and wasn't tested for distortions or unstable vibrations. Its cell is converged to about 0.3% by its stress, with any steps made between relaxations in fixed cells.", "The space group and the ground state are the bulk crystal's, as are the sizes of the errors in the later notes, though their warnings about the method hold for the layer too.", "The remaining notes are on the crystal's structure and ground state.", "The gap of a halide in r²SCAN+rVV10 is typically 25 to 35% too narrow, by our tests.", "With spin–orbit coupling a gap in r²SCAN+rVV10 is usually too narrow, so it needn't be nearer the real one than the gap without."], "caution": "Some of these results are doubtful; see the notes after them.", "values": {"exfoliation_energy_meV_per_Å2": 12.5, "exfoliation_energy_meV_per_atom": 64, "layer_band_gap_eV": 2.76, "layer_gap_is_direct": false, "layer_least_direct_gap_eV": 2.87, "layer_valence_top_at": "a point near k = (0.12, 0.5)", "layer_conduction_bottom_at": "Γ", "layer_band_gap_hse06_eV": 3.17, "layer_band_gap_with_spin_orbit_eV": 2.68, "layer_ionisation_energy_eV": 6.04, "layer_electron_affinity_eV": 3.27, "layer_magnetic_order": "none", "layer_thickness_between_outermost_nuclei_Å": 3.44, "layer_strain_when_freed_percent": 0.0, "layer_spacing_in_the_crystal_Å": 6.88, "shortest_contact_between_layers_Å": 4.18}, "structure": {"free_layer": {"layer_group_in_its_standard_setting": "p2/m11", "cell": {"a": 4.188, "b": 7.291, "gamma": 90.0}, "columns": ["element", "x", "y", "height_Å"], "atoms": [["Mg", 0.0, 0.0, 0.0], ["Ge", 0.5, 0.5, 0.0], ["I", 0.0, 0.3253, -1.72], ["I", 0.5, 0.8394, -1.685], ["I", 0.5, 0.1606, 1.685], ["I", 0.0, 0.6747, 1.72]], "relaxed_in": "r²SCAN+rVV10"}, "bulk_crystal": {"cell": {"a": 15.551, "b": 4.188, "c": 7.291, "beta": 117.81}, "sites": [["Mg", "2a", 0, 0, 0], ["Ge", "2d", 0, 0.5, 0.5], ["I", "4i", 0.1247, 0, 0.7985], ["I", "4i", 0.3775, 0, 0.7173]], "relaxed_in": "r²SCAN+rVV10", "starting_structure": "a calculated one from the Alexandria database"}}, "ground_state": {"method": "r²SCAN+rVV10", "program": "dft", "energy_above_hull_meV_per_atom": 3, "magnetic_order": "none"}, "notes_on_the_results": {"notes": ["Where the edges lie is less sure than the gap, since other valleys may come close.", "In HSE06, by the DFT code, at the same positions and without spin–orbit coupling, the layer's gap is 3.17 eV, indirect by 0.13 eV. The crystal's gap in HSE06 is 2.95 eV.", "In the DFT code's r²SCAN+rVV10, the layer's gap is 2.68 eV with spin–orbit coupling and 2.76 eV without."]}, "run_times": {"this_property": ["r²SCAN+rVV10 single point, 10 runs (6 atoms): from 13 s (96 k-points) to 24 s (24 k-points, cell with vacuum) on 4 vCPUs (Intel Xeon), summing to 3.1 min.", "r²SCAN+rVV10 relaxation in a fixed cell, 3 runs (6 atoms, 24 k-points, cell with vacuum, 4 steps): 32 to 39 s each on 4 vCPUs (Intel Xeon), summing to 1.8 min.", "r²SCAN+rVV10 single point with band energies, 4 runs (6 atoms, cell with vacuum): from 9 s (24 k-points, bands at 45 k-points) to 22 s (24 k-points, bands at 57 k-points) on 16 vCPUs (Intel Xeon), summing to 58 s.", "r²SCAN+rVV10 single point with band energies, 2 runs (6 atoms, cell with vacuum): 29 s (16 k-points, bands at 27 k-points) and 31 s (24 k-points, bands at 20 k-points) on 4 vCPUs (Intel Xeon).", "HSE06 single point with band energies, 2 runs (6 atoms): 24 s (48 k-points, bands at 5 k-points) and 29 s (18 k-points, bands at 9 k-points, cell with vacuum) on 16 vCPUs (Intel Xeon).", "r²SCAN+rVV10+SOC single point with band energies (6 atoms, 12 k-points, bands at 15 k-points, cell with vacuum): 28 s on 16 vCPUs (Intel Xeon).", "Together these used 61 vCPU-minutes."]}}